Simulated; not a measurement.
{"formula": "Sn2Se3S", "space_group": "P-1", "property": "Mössbauer parameters", "of": {"nucleus": "119Sn"}, "method": {"name": "r²SCAN+rVV10", "program": "dft", "known_error": "In our tests its isomer shifts missed 27 measured ones by 0.12 mm/s on average, and its splittings were typically a quarter off, and too large for tin(II)."}, "notes": ["The parameters are for atoms at rest. Velocities are for the γ ray of 23.87 keV. The splitting has the sign of eQVzz, for the excited level's tabulated quadrupole moment Q of −132 mb (Stone, IAEA, INDC(NDS)-0833, 2021). A site's number counts its element's sites in the structure's order.", "The isomer shift is against CaSnO₃ or SnO₂, from the density at the nucleus by a straight line that is fitted to the measured shifts of 27 sites. How well it ranks similar crystals hasn't been tested.", "Spin–orbit coupling is left out, which can move the gradients at and beside Sn. In our tests it moved some heavy elements' by next to nothing, and Bi's in Bi₂Se₃ by over half.", "Where the asymmetry is near 1, the signs and Vzz's axis say little."], "caution": "The crystal's structure or ground state is in some doubt; see the notes after the results.", "values": {"sites": {"Sn1": {"isomer_shift_mm_per_s": 1.26, "quadrupole_splitting_mm_per_s": -0.09, "Vzz_1e21_V_per_m2": 0.97, "asymmetry": 0.92, "Vzz_axis": "at 43° to its shortest bond (to S)"}, "Sn2": {"isomer_shift_mm_per_s": 1.29, "quadrupole_splitting_mm_per_s": -0.08, "Vzz_1e21_V_per_m2": 0.99, "asymmetry": 0.26, "Vzz_axis": "along its bonds to S and Se"}}, "mean_isomer_shift_mm_per_s": 1.28}, "structure": {"cell": {"a": 6.661, "b": 7.566, "c": 7.566, "alpha": 60.01, "beta": 73.25, "gamma": 89.72}, "sites": [["Sn", "2i", 0.0006, 0.0001, 0.2527], ["Sn", "2i", 0.001, 0.502, 0.7486], ["Se", "2i", 0.251, 0.8739, 0.9988], ["Se", "2i", 0.2525, 0.3744, 0.4983], ["Se", "2i", 0.2526, 0.3753, 0.9988], ["S", "2i", 0.2273, 0.8705, 0.5073]], "relaxed_in": "r²SCAN+rVV10", "starting_structure": "a calculated one from the Open Quantum Materials Database"}, "ground_state": {"method": "r²SCAN+rVV10", "program": "dft", "energy_above_hull_meV_per_atom": 10, "magnetic_order": "none"}, "notes_on_the_results": {"notes": ["By Löwdin's projections, Sn1's valence shell holds 1.23 s and 2.05 p electrons, of which the p orbital along the axis of Vzz holds 0.67 electrons, and the two across it 0.69 each on average; Sn2's valence shell holds 1.24 s and 2.08 p electrons, of which the p orbital along the axis of Vzz holds 0.68 electrons, and the two across it 0.70 each on average. These counts move charge from anions to cations, so they compare only between sites with like neighbours, and to about 0.03 electron. In our tests an imbalance of under 0.2 electron followed the gradient poorly. In a few test crystals an s electron was worth about +3.6 mm/s of shift, and a p electron −0.4.", "The remaining notes are on the crystal's structure and ground state.", "At its size, the gap in r²SCAN+rVV10 is typically 20 to 40% too narrow, by our tests, and can be under half the real one."]}, "run_times": {"this_property": ["r²SCAN+rVV10 single point with electric field gradients (12 atoms, 144 k-points): 14 s on 16 vCPUs (AMD EPYC).", "r²SCAN+rVV10 single point (12 atoms, 144 k-points): 21 s on 16 vCPUs (AMD EPYC).", "Together these used 9.3 vCPU-minutes."]}}